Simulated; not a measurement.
{"formula": "RbK5Br6", "space_group": "C2/m", "property": "relaxed structure and formation energy", "method": {"name": "r²SCAN+rVV10", "program": "dft"}, "notes": ["A learned potential took the relaxation's first steps, and DFT finished it. No distortion of lower symmetry was looked for, except any that an order of spins or orbitals brings, so the crystal may be unstable against one.", "The hull is built from a list of measured and predicted phases of these elements, in the same method. Most of those were relaxed by a learned potential and then loosely by DFT, which in a few left the potential's cell as it was.", "A label such as K1 counts that element's sites, in the structure's order.", "The formation energy is relative to bcc Rb, bcc K and solid Br₂.", "Our list of phases has no other structure of this formula, so none was compared.", "The gap of a halide in r²SCAN+rVV10 is typically 25 to 35% too narrow, by our tests."], "values": {"formation_energy_eV_per_atom": -1.978, "energy_above_hull_meV_per_atom": 3, "cohesive_energy_eV_per_atom": 3.17, "band_gap_eV": 5.0, "gap_is_direct": true, "least_direct_gap_eV": 5.0, "density_g_per_cm3": 2.94, "volume_Å3_per_atom": 35.83, "magnetic_order": "none", "dimensions_of_bonding": 3, "is_polar": false, "nearest_neighbours_Å": {"K–Br": 3.23, "Rb–Br": 3.36}, "neighbours": {"Rb": "6 Br (2 at 3.36 and 4 at 3.37 Å) [RbBr₆ octahedron]", "K1": "6 Br (2 at 3.23 and 4 at 3.30 Å) [KBr₆ octahedron]", "K2": "6 Br at 3.29 Å [KBr₆ octahedron]", "K3": "6 Br (2 at 3.24, 2 at 3.29 and 2 at 3.30 Å) [KBr₆ octahedron]", "Br1": "5 K (1 at 3.23 and 4 at 3.29 Å) and 1 Rb at 3.36 Å", "Br2": "5 K (1 at 3.24, 2 at 3.29 and 2 at 3.30 Å) and 1 Rb at 3.37 Å"}, "lowest_mixture_of_other_formulas": [{"formula": "KBr", "space_group": "Fm-3m", "share_of_atoms": 0.833, "formation_energy_eV_per_atom": -1.979, "structure_is_from": "the Materials Project"}, {"formula": "RbBr", "space_group": "Pm-3m", "share_of_atoms": 0.167, "formation_energy_eV_per_atom": -1.985, "structure_is_from": "the Materials Project"}], "energy_above_that_mixture_meV_per_atom": 3}, "structure": {"cell": {"a": 8.077, "b": 13.987, "c": 8.074, "beta": 109.49}, "sites": [["Rb", "2a", 0, 0, 0], ["K", "2d", 0, 0.5, 0.5], ["K", "4g", 0, 0.3329, 0], ["K", "4h", 0, 0.1649, 0.5], ["Br", "4i", 0.2563, 0, 0.746], ["Br", "8j", 0.2446, 0.3296, 0.7456]], "relaxed_in": "r²SCAN+rVV10", "before_relaxation": {"source": "a calculated one from the Alexandria database", "space_group": "C2/m", "cell": {"a": 8.252, "b": 14.298, "c": 8.252, "beta": 109.44}, "sites": [["Rb", "2a", 0, 0, 0], ["K", "2d", 0, 0.5, 0.5], ["K", "4g", 0, 0.3331, 0], ["K", "4h", 0, 0.1652, 0.5], ["Br", "4i", 0.2559, 0, 0.746], ["Br", "8j", 0.2452, 0.3298, 0.7459]]}}, "notes_on_the_results": {"notes": ["The RbBr in the mixture lies 3 meV per atom below its usual form, which is in space group Fm-3m (COD 9009737).", "The relaxed crystal is itself among the listed phases, one from Alexandria.", "No moments survive from a start with parallel spins.", "The band gap is direct, at Γ."], "on_the_method": {"known_error": "On compounds with a large volume per atom in our tests, it missed measured formation enthalpies by 0.06 eV per atom and volumes by 1.7% on average. Its competing phases and elements may have used any of our builds. Put on one zero, their energies agreed within 0.13 meV per atom in nine of ten, but about one magnetic run in fifty ended in another state."}}, "run_times": {"relaxation_and_ground_state": ["The learned potential PET-MAD, first guess at the structure, which DFT may not use (12 atoms): 10 s on 4 vCPUs (Intel Xeon).", "r²SCAN+rVV10 single point (12 atoms, 3×3×3 k-mesh, spin-polarised): 19 s on 4 vCPUs (Intel Xeon).", "r²SCAN+rVV10 relaxation, 2 runs (12 atoms): 9 s (3×3×3 k-mesh, 5 steps) and 21 s (96 k-points, 2 steps) on 16 vCPUs.", "r²SCAN+rVV10 single point with band energies (12 atoms, 3×3×3 k-mesh, bands at 75 k-points): 7 s on 16 vCPUs (AMD EPYC).", "r²SCAN+rVV10 single point with band energies (12 atoms, 3×3×3 k-mesh, bands at 5 k-points): 15 s on 4 vCPUs (Intel Xeon).", "Together these used 13 vCPU-minutes."]}}